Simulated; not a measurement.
{"material": "A free film of polar orthorhombic (Pca2₁) Hf0.5Zr0.5O2 with (111) faces, 3 layers of cations thick, in a 1×2 cell, at its crystal's own lattice, with 1 × (O²⁻ added on the polarisation's positive face and O²⁻ taken off on its negative one) in the cell", "series": ["A free film of polar orthorhombic (Pca2₁) Hf0.5Zr0.5O2 with (111) faces, in a 1×2 cell, at its crystal's own lattice, with 1 × (O²⁻ added on the polarisation's positive face and O²⁻ taken off on its negative one) in the cell. What changes is the thickness.", "A free film of a compound in the phase polar orthorhombic (Pca2₁) with (111) faces, 3 layers of cations thick, in a 1×2 cell, at its crystal's own lattice, with 1 × (O²⁻ added on the polarisation's positive face and O²⁻ taken off on its negative one) in the cell. What changes is the compound."], "method": "Plane-wave PAW DFT in VASP 6.6.1, with static nuclei and a 600 eV cutoff, on a neutral periodic film of Zr12Hf12O48 with 14 Å of vacuum and a dipole correction. It was cut from the crystal's r²SCAN+rVV10 structure (indexed on a cell of 5.248, 5.039 and 5.061 Å at 90.0°, 90.2° and 90.0°), with a face of 7.142 × 14.551 Å at 60.9°. Hf and Zr fill alternate planes, which cross the film. Energies are on a 1×1 k-mesh that is shifted off Γ. Levels are on a 2×1 one with Γ, which can miss a band's edge, and so are HSE06's energies, as differences from r²SCAN+rVV10's. One-shot HSE06 is HSE06's energy and levels on r²SCAN+rVV10's orbitals, without self-consistency. There is no vibrational energy, substrate or electrode. The learned potential PET-MAD, with an electrostatic term of ours, relaxed 738 arrangements of a face on 1 cut of the crystal, with the inside held, and then 30 whole films. It also relaxed 5 starts made from the forms that like films take at another thickness or strain, in a smaller cell or in a like compound, or from its own with Hf and Zr exchanged. With steps from PET-MAD, r²SCAN+rVV10 relaxed 5 structures, and this is the lowest that keeps the phase. The others ended +0.41, +0.60, +0.68 and +0.78 eV from it. No larger cell was searched, and no other phase unless this film or a like one fell into it. Its cations were cut only as they can be in the face's smallest cell. Every atom was free, with no symmetry. The other functionals' values are single points on that structure and on its crystal's. By our own marks, a film keeps its phase if at most a twentieth of its middle layers' bonds break, as few are new, and as vectors they lie within 0.35 Å of the crystal's on average. A bond that moves by over 1.2 Å counts as broken.", "known_errors": ["We have no measured energy for this sort of ending.", "The crystals' ionisation energies in HSE06, one-shot or self-consistent, against 9 from photoemission on oxides and GaN: 7% off on average (our mark is 10%), and 3 are too large in size; the changes between them are 71% off (mark 50%), and 24 of 27 go the right way. This missed our marks.", "A search with twice the effort, from another seed, found a lower form, by over 0.02 J/m², in 3 of 34 films with an ending or moved ions that keep their phase. The largest gain was 0.09 J/m², or 8% of their mean surface energy.", "The records give the forms so found, but a film with no such start may have missed as much.", "In PBEsol, Quantum ESPRESSO's energies for each area differ from VASP's by 1.1% on average, in 82 of our bare films.", "On average over the 306 of our bare Hf0.5Zr0.5O2 films that had both, one-shot HSE06 differs from self-consistent HSE06 by 0.2% in the energy for each area, +0.05 eV (+0.6%) in the ionisation energy and +0.13 eV (+2.4%) in the gap."], "thickness_at_the_crystal's_density_nm": 0.88, "r²SCAN+rVV10_phase": "Of the 106 bonds that its middle has as cut, it has broken 3, and it has made 1 new. As vectors they lie 0.31 Å from the crystal's. The coordination there is 6.5. So it keeps its phase.", "energies": {"about": "The film's energy over that of its crystal, for the area of its two faces, so it's their mean.", "surface_energy_J_per_m2": {"r²SCAN+rVV10": 1.569, "r²SCAN": 1.325, "PBEsol": 1.258, "LDA": 1.509, "one-shot HSE06": 1.214, "HSE06": 1.211, "spread_as_percent_of_the_main_value": 23}, "the_compound's_usual_phase": "monoclinic (P2₁/c)", "the_film's_energy_over_that_phase's_crystal_meV_per_cation": {"r²SCAN+rVV10": 779.5, "r²SCAN": 680.2, "PBEsol": 649.2, "LDA": 756.0, "one-shot HSE06": 639.2, "HSE06": 638.4}, "its_own_crystal's_part_of_that_meV_per_cation": {"r²SCAN+rVV10": 38.7, "r²SCAN": 54.6, "PBEsol": 55.2, "LDA": 43.3, "one-shot HSE06": 66.1, "HSE06": 66.5}, "energy_of_the_change_from_the_bare_film_eV": {"for": "each pair of charges", "r²SCAN+rVV10": -0.272, "r²SCAN": -0.324, "PBEsol": -0.29, "LDA": -0.082, "one-shot HSE06": -0.265, "HSE06": -0.256, "methods_agree_on_the_sign": "yes"}}, "r²SCAN+rVV10_stress": {"about": "The film's stress beyond its crystal's, as the mean of its two faces. It's positive where a face would shrink, and x is along the cell's first axis.", "surface_stress_N_per_m": {"xx": 4.1, "yy": 3.52, "xy": -0.7}}, "r²SCAN+rVV10_polarisation": {"the_crystal's_bound_charge_by_formal_charges": "1.73 e on each face of the cell (31 μC/cm²), positive on the bottom", "opposite_charge_of_the_moved_ions_e": 2, "cations'_mean_shift_against_the_anions_along_x_y_and_the_normal_A": {"in_the_crystal": [0.204, -0.127, -0.16], "in_the_film's_middle": [0.176, -0.148, -0.159]}, "about_that_shift": "The film's is the crystal's, plus the mean change in each middle cation's offset from the centre of the 8 anions that are its nearest in the unstrained crystal. ", "that_shift_in_the_middle_along_the_crystal's_as_percent_of_it": 96}, "levels_eV": {"the_top's_vacuum_over_the_bottom's": {"r²SCAN+rVV10": -0.16, "r²SCAN": -0.16, "PBEsol": -0.14, "LDA": -0.14, "HSE06": -0.19}, "about_the_edges": "Against the vacuum beside each face. The film's own edges are its last filled and first empty levels, wherever in the film they lie. The crystal's edges are those of the bulk, placed by the mean potential at the middle layers' cations, so they leave out surface states and confinement.", "the_film's_own_edges": {"r²SCAN+rVV10": {"top": {"ionisation_energy": 6.9, "electron_affinity": 2.65}, "bottom": {"ionisation_energy": 7.06, "electron_affinity": 2.81}, "gap": 4.25}, "one-shot HSE06": {"top": {"ionisation_energy": 7.65, "electron_affinity": 2.17}, "bottom": {"ionisation_energy": 7.8, "electron_affinity": 2.33}, "gap": 5.48}, "HSE06": {"top": {"ionisation_energy": 7.58, "electron_affinity": 2.22}, "bottom": {"ionisation_energy": 7.77, "electron_affinity": 2.42}, "gap": 5.36}}, "the_crystal's_edges": {"r²SCAN+rVV10": {"top": {"ionisation_energy": 7.16, "electron_affinity": 2.61}, "bottom": {"ionisation_energy": 7.32, "electron_affinity": 2.77}, "gap": 4.55}, "one-shot HSE06": {"top": {"ionisation_energy": 7.91, "electron_affinity": 2.13}, "bottom": {"ionisation_energy": 8.07, "electron_affinity": 2.29}, "gap": 5.78}, "HSE06": {"top": {"ionisation_energy": 7.86, "electron_affinity": 2.17}, "bottom": {"ionisation_energy": 8.05, "electron_affinity": 2.36}, "gap": 5.69}}, "change_in_the_crystal's_ionisation_energy_from_the_bare_film_as_the_faces'_mean": {"r²SCAN+rVV10": -0.13, "one-shot HSE06": -0.13, "HSE06": -0.14, "methods_agree_on_the_sign": "yes"}}, "r²SCAN+rVV10_structure": {"about": "Coordinations are Hoppe's effective ones, with their weighted bond lengths. An anion's charge is Bader's, with its hydrogens'. A face's anions are those down to 1.2 Å under its outer layer of cations.", "space_group_within_0.05_A": "P1", "its_cut_leaves_two_like_faces": false, "the_crystal": {"coordination": 6.8, "bond_A": 2.139, "bader_charge_e": 2.67, "anions": ["8 O on 3 cations at 2.11 Å, -1.33 e", "8 O on 4 cations at 2.18 Å, -1.35 e"]}, "layers_of_cations_from_the_top": {"coordination": [5.6, 6.5, 5.5], "bond_A": [2.112, 2.136, 2.102], "bader_charge_e": [2.64, 2.66, 2.63]}, "spacings_between_them_A": [2.938, 3.009], "their_changes_from_the_crystal's_percent": [-0.4, 2.1], "each_face's_anions_and_any_foreign_ones_inside": {"top": ["3 O on 2 cations at 2.01 Å, -1.27 e", "8 O on 3 cations at 2.15 Å, -1.33 e", "4 O on 4 cations at 2.18 Å, -1.34 e"], "bottom": ["4 O on 2 cations at 2.01 Å, -1.26 e", "7 O on 3 cations at 2.14 Å, -1.33 e", "3 O on 4 cations at 2.22 Å, -1.34 e"]}, "cell_A": [[7.142, 0.0, 0.0], [7.083, 12.71, 0.0], [0.0, 0.0, 22.3]], "fractional_positions": {"O": "0.5784 0.3069 0.6865; 0.0651 0.6676 0.6748; 0.5441 0.9231 0.6711; 0.1158 0.3529 0.6694; 0.6387 0.6166 0.6692; 0.1190 0.8491 0.6673; 0.1152 0.1154 0.6653; 0.5748 0.1088 0.6592; 0.4725 0.5049 0.6446; 0.9492 0.0232 0.6105; 0.0038 0.5211 0.6099; 0.4629 0.7813 0.6041; 0.8656 0.3044 0.6018; 0.4378 0.2750 0.5909; 0.8410 0.8075 0.5887; 0.2743 0.6573 0.5567; 0.2522 0.1607 0.5541; 0.3023 0.9677 0.5529; 0.7349 0.4994 0.5445; 0.6946 0.0006 0.5415; 0.3302 0.4515 0.5393; 0.7942 0.1768 0.5350; 0.8103 0.6712 0.5326; 0.1091 0.8520 0.5281; 0.1092 0.3535 0.5077; 0.6567 0.8520 0.4721; 0.6626 0.3535 0.4694; 0.1403 0.6067 0.4615; 0.4828 0.6790 0.4582; 0.0927 0.1413 0.4551; 0.4813 0.1593 0.4544; 0.2474 0.9257 0.4520; 0.8603 0.0141 0.4289; 0.8905 0.5223 0.4246; 0.3276 0.3659 0.4201; 0.0124 0.7954 0.4143; 0.5060 0.5235 0.4014; 0.4581 0.0145 0.3966; 0.9034 0.3252 0.3665; 0.4651 0.8159 0.3597; 0.7167 0.2122 0.3586; 0.8519 0.6952 0.3545; 0.3113 0.1933 0.3345; 0.0984 0.0262 0.3309; 0.7983 0.9461 0.3303; 0.3202 0.6920 0.3303; 0.2790 0.4724 0.3289; 0.8110 0.5242 0.3135", "Hf": "0.3102 0.6843 0.6426; 0.2669 0.9396 0.6404; 0.2628 0.1973 0.6396; 0.3308 0.4119 0.6363; 0.9591 0.2668 0.5140; 0.9750 0.0118 0.5109; 0.0099 0.5149 0.5086; 0.9827 0.7589 0.5048; 0.6962 0.8580 0.3784; 0.5706 0.3720 0.3758; 0.6185 0.6447 0.3683; 0.6166 0.1003 0.3683", "Zr": "0.7973 0.4577 0.6341; 0.7661 0.1873 0.6335; 0.7815 0.9416 0.6313; 0.8121 0.6846 0.6287; 0.4461 0.7993 0.5108; 0.4603 0.2826 0.4987; 0.4710 0.5354 0.4946; 0.4318 0.0337 0.4901; 0.1288 0.8989 0.3726; 0.1753 0.6228 0.3667; 0.0931 0.1532 0.3643; 0.0493 0.4164 0.3585"}}, "run_times": ["a crystal's r²SCAN+rVV10 relaxation in VASP, with steps from PET-MAD, 5 runs (12 to 24 atoms): 246 to 776 s each on 16 vCPUs (AMD EPYC, Intel Xeon).", "a search of the faces with the learned potential PET-MAD, 5 runs (36 to 72 atoms): 219 to 929 s each on 16 vCPUs (AMD EPYC, Intel Xeon).", "a film's r²SCAN+rVV10 relaxation in VASP, with steps from PET-MAD, 8 runs (36 to 72 atoms): 451 to 1,569 s each on 16 vCPUs (AMD EPYC, Intel Xeon).", "relaxations with the learned potential PET-MAD, 3 runs (36 to 72 atoms): 25 to 70 s each on 8 vCPUs (Intel Xeon).", "a film's single points in VASP, in r²SCAN+rVV10, r²SCAN, PBEsol and the LDA, with Bader's charges by critic2, 2 runs (36 to 72 atoms): 373 to 1,406 s each on 16 vCPUs (AMD EPYC, Intel Xeon).", "a film's one-shot HSE06 single point in VASP, after one in r²SCAN+rVV10 (72 atoms): 820 s on 32 vCPUs (Intel Xeon).", "a film's HSE06 single point in VASP, after one in r²SCAN+rVV10, 2 runs (36 to 72 atoms): 2,191 to 6,531 s each on 32 vCPUs (AMD EPYC, Intel Xeon).", "a crystal's single points in VASP, in r²SCAN+rVV10, r²SCAN, PBEsol and the LDA, with Bader's charges by critic2, 2 runs (12 to 24 atoms): 248 to 515 s each on 8 vCPUs (AMD EPYC).", "a crystal's one-shot HSE06 single point in VASP, after one in r²SCAN+rVV10 (24 atoms): 359 s on 16 vCPUs (AMD EPYC).", "a crystal's HSE06 single point in VASP, after one in r²SCAN+rVV10, 4 runs (12 to 24 atoms): 929 to 3,466 s each on 32 vCPUs (AMD EPYC).", "a crystal's single points in VASP, in r²SCAN+rVV10, r²SCAN, PBEsol and the LDA, with Bader's charges by critic2, 2 runs (12 atoms): 169 to 322 s each on 16 vCPUs (AMD EPYC).", "a crystal's one-shot HSE06 single point in VASP, after one in r²SCAN+rVV10, 3 runs (12 atoms): 174 to 248 s each on 8 vCPUs (AMD EPYC).", "a film's one-shot HSE06 single point in VASP, after one in r²SCAN+rVV10 (36 atoms): 565 s on 16 vCPUs (AMD EPYC)."]}